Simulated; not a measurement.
{"formula": "Ag5(PO4)Se", "space_group": "P4/nmm", "property": "point defect", "of": {"defect": "F on Se's site"}, "method": {"name": "HSE06 supercell at one k-point, with the atoms held where r²SCAN left them after a search in PBEsol, and corrected for its size", "program": "VASP 6.6.1, with our DFT code for the band gap and the permittivities, and pydefect 0.10.1 for the correction"}, "notes": ["Charges from +1 to −1 were calculated, in a supercell of 66 atoms whose images lie 9.7 Å apart. There, at one mean-value k-point, away from Γ, VASP relaxed twelve defect structures with PBEsol, and then, with r²SCAN, the best at each charge that the defect held. A relaxation stops, often at its first step in the second functional, once it is predicted to gain under 4 meV more in the first or 8 meV in the second, and that gain is counted. One that runs out of steps may have up to 50 meV left. The size correction (after Kumagai and Oba) uses a static permittivity of 10.4 to 15.1 by axis.", "Only the nearest neighbours are listed, so longer bonds may be left out.", "The remaining notes are on the crystal's structure and ground state.", "r²SCAN puts Cu's and Ag's filled d levels too high, so such a compound's gap is typically 0.8 to 1.5 eV too narrow, and can close."], "structure": {"origin_choice": 2, "cell": {"a": 6.872, "c": 7.29}, "sites": [["Ag", "2c", 0.25, 0.25, 0.0308], ["Ag", "8j", 0.032, 0.032, 0.3053], ["P", "2a", 0.75, 0.25, 0], ["O", "8i", 0.25, 0.5656, 0.8775], ["Se", "2c", 0.25, 0.25, 0.5082]], "relaxed_in": "r²SCAN", "starting_structure": "a calculated one from the Materials Project"}, "values": {"host_band_gap_eV": 1.35, "stable_charges": [1, 0, -1], "transition_levels": [{"charges": "+1/0", "above_valence_band_eV": 0.42, "below_conduction_band_eV": 0.94}, {"charges": "0/-1", "above_valence_band_eV": 0.66, "below_conduction_band_eV": 0.69}]}, "ground_state": {"method": "r²SCAN", "program": "our DFT code", "energy_above_hull_meV_per_atom": 0, "magnetic_order": "none"}, "notes_on_the_results": {"notes": ["VASP then ran HSE06 on three of the defect's structures and on the perfect cell, with the atoms held. Those are the states that were stable in r²SCAN or might become so, and the hybrid hasn't tested any other charge. The valence-band top is the perfect cell's highest level, moved by r²SCAN's step from its k-point to the true top, and the gap of 1.4 eV is HSE06's by our DFT code.", "As the Fermi level rises through the gap, the defect's charge goes from +1 to 0, then −1. (+1/0) lies 0.42 eV above the valence-band top and 0.94 eV below the conduction-band bottom. (0/−1) lies 0.66 eV above the valence-band top and 0.69 eV below the conduction-band bottom.", "Counting from the valence-band top, the study from r²SCAN's energies, in the same gap, has (+1/0) at 0.48 eV; (0/−1) at 0.67 eV.", "At a charge of +1, it has 4 Ag at 2.15 to 2.67 Å, where Se had 8 Ag at 2.58 to 3.06 Å (of which 4 Ag are now 3.31 to 3.89 Å away), and lies 1.1 Å off the site. At a charge of 0, with one unpaired electron and 67% of the atoms' spin on five Ag and one F, it has 4 Ag at 2.17 to 2.47 Å, where Se had 8 Ag at 2.58 to 3.06 Å (of which 4 Ag are now 3.57 to 4.09 Å away), and lies 1.4 Å off the site. At a charge of −1, it has 4 Ag at 2.38 to 2.98 Å and 2 O at 2.81 Å, where Se had 8 Ag at 2.58 to 3.06 Å (of which 4 Ag are now 2.97 to 3.18 Å away), and lies 0.9 Å off the site."], "on_the_method": {"known_error": "Twenty donors' levels were 0.13 eV from measured ones on average, but the eight deeper than 0.1 eV were 0.3 off and the worst 1.2."}}, "run_times": {"this_property": ["Our DFT code, r²SCAN single point (22 atoms, 36 k-points): 24 s on 4 vCPUs (Intel Xeon).", "Our DFT code, HSE06 single point with band energies (22 atoms, 54 k-points, bands at 1 k-point): 3.4 min on 16 vCPUs (Intel Xeon).", "Our DFT code, r²SCAN single point with band energies (22 atoms, 54 k-points, bands at 4 k-points): 37 s on 4 vCPUs (Intel Xeon).", "Our DFT code, r²SCAN DFPT Γ-point phonons, permittivity and Born charges with their ground state (22 atoms, 5×5×5 k-mesh, 8×8×8 k-mesh for the density and further k-points of its own for the field's response): 18 s on one H100 GPU.", "pydefect, finite-size charge corrections, 12 runs: 2 s each on 4 vCPUs, summing to 24 s.", "Its runs, timed or not, include those on the perfect crystal, and the semilocal search for the defect's structures."]}}